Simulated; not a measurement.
{"subject": "A step of wet etching: the Si–Cl bond of SiCl₃–Cl, attacked in water by HF, with 3 further water molecules", "context": "The molecule can be a dissolved product of etching. The etchant is met in dilute HF. Clusters and etchants are crossed systematically, so this needn't be a workable etch, and one step's rate isn't a film's etch rate.", "cluster_smiles": "Cl[Si:1](Cl)(Cl)[Cl:2]", "etchant_smiles": "[FH:3]", "numbered_atoms": "1 is the centre, 2 leaves it, and 3 or an atom like it attacks. Protons on N, O, S and halogens are free to move, so the names are of the starting forms.", "total_charge": 0, "method": {"search": "A learned potential (OrbMol-v2), with a correction for the solvent that we fitted to DFT, searched at random for the complexes, intermediates and saddles, with protons passing directly or by way of the other molecules. It kept only paths on which the named etchant breaks the named bond, though a water may bind the centre too, and which leave the cluster's other bonds whole. So an attack by another of the molecules, on another bond or on a capping group may be faster. Most of that search ran on a quicker network that we taught to copy the potential, which then refined the lowest. All structures are closed shells, so no path by way of radicals, or of the solid's own electrons and holes, was searched.", "structures_and_vibrations": "B3LYP-D4 in PySCF, in a C-PCM continuum of water with SMD's radii (but at least 2 Å for metals), then converged the lowest candidates, followed each saddle downhill to both its ends by relaxations in short steps, and gave the vibrations, by differences of its forces. Its basis is def2-SVP on H to F, and def2-TZVP on heavier atoms without the main groups' f functions, with diffuse functions on N, chalcogens and halogens. Every structure, vibration and energy here is from DFT or beyond. ", "energies": "Final energies are single points by PySCF, in the def2-TZVPD basis with density fitting, in SMD's continuum of water at 25 °C, with SMD18's radii for Br and I and at least 2 Å for each metal. Elements past Kr have def2's scalar-relativistic core potentials, and there is no other relativity, no spin–orbit coupling and no counterpoise correction. The second continuum is C-PCM, with 1.2 times the van der Waals radii (1.32 Å for H, and at least 2.4 Å for metals) and no surface tensions. The values in a vacuum are on the same structures. There most ions with two or more negative charges don't bind their last electrons, which only the basis holds in. CCSD(T) is a composite estimate of its basis limit in a vacuum, with ωB97M-V's solvation energy added: Hartree–Fock in quadruple zeta, MP2's correlation extrapolated from triple and quadruple zeta (both by PySCF), and Psi4's DLPNO-CCSD(T) less its local MP2 in triple zeta, with its normal cut-offs, but for a tight one on pairs and looser ones on triples. The bases are jun-cc-pV(n+d)Z for H, B to F and Al to Cl, cc-pwCVnZ for the d block, and aug-cc-pwCVnZ less its highest diffuse shell for the heavier p block, with core potentials from Cu on. The d block's outer cores and the heavier p block's d shells are correlated, and other cores are frozen. On 14 small reactions of ours, the local approximation was 0.014 eV (0.6% of their mean size) from canonical CCSD(T) on average, and at most 0.04 eV (3%), and bound every complex a little too weakly.", "charges_and_bond_orders": "Charges, Wiberg's bond orders (both in intrinsic atomic orbitals) and frontier levels are ωB97M-V's in SMD. Atoms are numbered by their lines in that point's own structure, and angles are in degrees.", "free_energies": "A free energy adds to each method's energy the zero-point and thermal terms of a rigid rotor and harmonic oscillator, with Grimme's free-rotor entropy for soft modes, at 1 mol/L. Each state is the lowest arrangement that was found for it, with no symmetry number or entropy of conformers, so values are for one bond. Changes of conformer and of hydrogen bonds, the moves of protons away from an intermediate's centre or within the reactants' and products' complexes, and a metal's uptake of water are all taken to be fast.", "barriers_and_rates": "The barrier is the largest rise in free energy along the path, from the separate reactants, their complex, or any intermediate that is reached before that rise's top. B3LYP-D4, with estimated thermal terms, judges which minima off the path are so reached. But where such a minimum seemed deep enough to raise the barrier, and its way in lay within about 30 kJ/mol of that top, ωB97M-V at 25 °C settles it for all methods. Every method's barrier is along the path that is lowest by ωB97M-V, which needn't be its own lowest. Rates are Eyring's, with no tunnelling or recrossing. The continuum is that of pure water at 25 °C at every temperature, which is a rough stand-in for a hot or concentrated bath, and its own entropy is counted in the energy. Bringing molecules together costs a gas's entropy here, so a barrier from the separate reactants probably grows too fast with temperature, by roughly 15 kJ/mol in 100 K, and these rates give no reliable activation energy."}, "known_errors": "These calculations missed their check against measurements, in every method. On 31 measured rates of molecules in water, ωB97M-V's barriers are 13 kJ/mol (17%) off on average, which is over a hundredfold in rate. It orders 49 of 53 clearly different pairs of molecules' rates rightly, but its differences are about as far off as the measured ones are large. Against 19 etch rates of Si, Ge and their compounds, each taken as one site's barrier, it's 27 kJ/mol (30%) off, and orders only 16 of 21 clear pairs rightly, so it doesn't predict selectivities. Its 22 activation energies are 30 kJ/mol (51%) too low on average. No molecule tested an oxidation, fluoride's attack on Si, or any bond of Si or Ge but Si–O, and nothing tested HfO₂, ZrO₂, a low-k film or any III–V compound but AlN. In our own tests, three new searches in place of the one, with an earlier and less thorough way of following them up, moved 102 barriers by 4 kJ/mol (6%) on average, 13 of them by over 10, and by at most 26. Converging and vibrating the structures again in a triple-zeta basis on every atom moved 21 smaller cases' barriers by 1.2 kJ/mol (1.4%) on average, and by at most 4. The forces leave out the grid's response. Adding it, on a finer grid, moved 34 structures' free energies by 0.3 kJ/mol on average (0.4% of a typical barrier), and by at most 3.", "separate_reactants": {"about": "The zero of every level is the cluster alone at 1 mol/L, and the etchant together with its waters at 1 mol/L, each in the continuum.", "cluster": {"centre": "Si2", "centre's_charge": 1.2, "centre's_neighbours": [{"atoms": "Si2–Cl5", "group": "Cl, which leaves", "length_ang": 2.038, "bond_order": 0.9, "charge": -0.3, "hydrogen_bonds_accepted": 0}, {"atoms": "Si2–Cl1", "group": "Cl", "length_ang": 2.038, "bond_order": 0.9, "charge": -0.3, "hydrogen_bonds_accepted": 0, "angle_from_the_leaving_atom": 109}, {"atoms": "Si2–Cl3", "group": "Cl", "length_ang": 2.038, "bond_order": 0.9, "charge": -0.3, "hydrogen_bonds_accepted": 0, "angle_from_the_leaving_atom": 109}, {"atoms": "Si2–Cl4", "group": "Cl", "length_ang": 2.038, "bond_order": 0.9, "charge": -0.3, "hydrogen_bonds_accepted": 0, "angle_from_the_leaving_atom": 109}], "highest_filled_eV": -11.796, "lowest_empty_eV": 0.364}, "etchant_with_its_waters": {"molecules": "HF + 3 H₂O", "highest_filled_eV": -11.694}}, "mechanism": "associative: the centre takes a new group, and the bond breaks afterwards", "lowest_path_found": [{"point": "the reactants' complex", "molecules": "SiCl₄ + HF + 3 H₂O", "free_energy_at_25_C_kJ_per_mol": {"ωB97M-V": 34.7, "PBE0-D3(BJ)": 34.9, "r²SCAN-D4": 34.1, "LC-ωPBE-D3(BJ)": 34.4, "CCSD(T)": 36.3, "ωB97M-V in C-PCM": 36.2}, "energy_without_thermal_terms_by_ωB97M-V_kJ_per_mol": -12.6, "centre": "Si2", "centre's_charge": 1.19, "centre's_neighbours": [{"atoms": "Si2–Cl5", "group": "Cl, which leaves", "length_ang": 2.038, "bond_order": 0.89, "charge": -0.3, "hydrogen_bonds_accepted": 0}, {"atoms": "Si2–Cl1", "group": "Cl", "length_ang": 2.037, "bond_order": 0.89, "charge": -0.3, "hydrogen_bonds_accepted": 0, "angle_from_the_leaving_atom": 110}, {"atoms": "Si2–Cl3", "group": "Cl", "length_ang": 2.04, "bond_order": 0.89, "charge": -0.3, "hydrogen_bonds_accepted": 0, "angle_from_the_leaving_atom": 109}, {"atoms": "Si2–Cl4", "group": "Cl", "length_ang": 2.034, "bond_order": 0.9, "charge": -0.29, "hydrogen_bonds_accepted": 0, "angle_from_the_leaving_atom": 110}]}, {"point": "saddle 1", "what": "Between the two ends of its descents, Si2–F6 forms, H15 moves from O9 to O7 and H16 moves from F6 to O9.", "unstable_mode_per_cm": "215i", "that_mode_mostly_changes": ["Si2–F6", "F6–H16"], "free_energy_at_25_C_kJ_per_mol": {"ωB97M-V": 58.1, "PBE0-D3(BJ)": 61.9, "r²SCAN-D4": 53.9, "LC-ωPBE-D3(BJ)": 61.8, "CCSD(T)": 68.9, "ωB97M-V in C-PCM": 67.2}, "energy_without_thermal_terms_by_ωB97M-V_kJ_per_mol": 5.2, "centre": "Si2", "centre's_charge": 1.2, "centre's_neighbours": [{"atoms": "Si2–Cl5", "group": "Cl, which leaves", "length_ang": 2.053, "bond_order": 0.88, "charge": -0.31, "hydrogen_bonds_accepted": 0}, {"atoms": "Si2–Cl1", "group": "Cl", "length_ang": 2.054, "bond_order": 0.88, "charge": -0.31, "hydrogen_bonds_accepted": 0, "angle_from_the_leaving_atom": 116}, {"atoms": "Si2–Cl3", "group": "Cl", "length_ang": 2.102, "bond_order": 0.79, "charge": -0.38, "hydrogen_bonds_accepted": 0, "angle_from_the_leaving_atom": 101}, {"atoms": "Si2–Cl4", "group": "Cl", "length_ang": 2.052, "bond_order": 0.88, "charge": -0.3, "hydrogen_bonds_accepted": 0, "angle_from_the_leaving_atom": 117}, {"atoms": "Si2–F6", "group": "F", "length_ang": 2.384, "bond_order": 0.14, "charge": -0.61, "hydrogen_bonds_accepted": 2, "angle_from_the_leaving_atom": 80}], "other_changing_bonds": [{"atoms": "F6–H16", "length_ang": 1.266, "bond_order": 0.3}, {"atoms": "O7–H15", "length_ang": 1.523, "bond_order": 0.2}, {"atoms": "O9–H15", "length_ang": 1.034, "bond_order": 0.64}, {"atoms": "O9–H16", "length_ang": 1.108, "bond_order": 0.52}]}, {"point": "intermediate 1", "what": "an adduct", "molecules": "SiCl₄F⁻ + H₃O⁺ + 2 H₂O", "free_energy_at_25_C_kJ_per_mol": {"ωB97M-V": -0.1, "PBE0-D3(BJ)": 4.3, "r²SCAN-D4": 0.0, "LC-ωPBE-D3(BJ)": 3.9, "CCSD(T)": 7.6, "ωB97M-V in C-PCM": 10.0}, "energy_without_thermal_terms_by_ωB97M-V_kJ_per_mol": -52.6, "centre": "Si2", "centre's_charge": 1.29, "centre's_neighbours": [{"atoms": "Si2–Cl5", "group": "Cl, which leaves", "length_ang": 2.112, "bond_order": 0.8, "charge": -0.38, "hydrogen_bonds_accepted": 0}, {"atoms": "Si2–Cl1", "group": "Cl", "length_ang": 2.223, "bond_order": 0.65, "charge": -0.48, "hydrogen_bonds_accepted": 0, "angle_from_the_leaving_atom": 91}, {"atoms": "Si2–Cl3", "group": "Cl", "length_ang": 2.114, "bond_order": 0.8, "charge": -0.38, "hydrogen_bonds_accepted": 0, "angle_from_the_leaving_atom": 119}, {"atoms": "Si2–Cl4", "group": "Cl", "length_ang": 2.111, "bond_order": 0.8, "charge": -0.38, "hydrogen_bonds_accepted": 0, "angle_from_the_leaving_atom": 120}, {"atoms": "Si2–F6", "group": "F", "length_ang": 1.712, "bond_order": 0.46, "charge": -0.6, "hydrogen_bonds_accepted": 1, "angle_from_the_leaving_atom": 89}]}, {"point": "saddle 2", "what": "Between the two ends of its descents, Si2–Cl5 breaks.", "unstable_mode_per_cm": "132i", "that_mode_mostly_changes": ["Si2–Cl5"], "free_energy_at_25_C_kJ_per_mol": {"ωB97M-V": 11.7, "PBE0-D3(BJ)": 15.0, "r²SCAN-D4": 7.5, "LC-ωPBE-D3(BJ)": 19.2, "CCSD(T)": 22.5, "ωB97M-V in C-PCM": 20.4}, "energy_without_thermal_terms_by_ωB97M-V_kJ_per_mol": -46.5, "centre": "Si2", "centre's_charge": 1.36, "centre's_neighbours": [{"atoms": "Si2–Cl5", "group": "Cl, which leaves", "length_ang": 2.725, "bond_order": 0.28, "charge": -0.64, "hydrogen_bonds_accepted": 2}, {"atoms": "Si2–Cl1", "group": "Cl", "length_ang": 2.061, "bond_order": 0.87, "charge": -0.32, "hydrogen_bonds_accepted": 0, "angle_from_the_leaving_atom": 84}, {"atoms": "Si2–Cl3", "group": "Cl", "length_ang": 2.061, "bond_order": 0.87, "charge": -0.32, "hydrogen_bonds_accepted": 0, "angle_from_the_leaving_atom": 83}, {"atoms": "Si2–Cl4", "group": "Cl", "length_ang": 2.06, "bond_order": 0.88, "charge": -0.32, "hydrogen_bonds_accepted": 0, "angle_from_the_leaving_atom": 83}, {"atoms": "Si2–F6", "group": "F", "length_ang": 1.636, "bond_order": 0.55, "charge": -0.61, "hydrogen_bonds_accepted": 0, "angle_from_the_leaving_atom": 180}]}, {"point": "the products' complex", "molecules": "SiCl₃F + Cl⁻ + H₃O⁺ + 2 H₂O", "free_energy_at_25_C_kJ_per_mol": {"ωB97M-V": -7.4, "PBE0-D3(BJ)": -5.9, "r²SCAN-D4": -16.0, "LC-ωPBE-D3(BJ)": -2.4, "CCSD(T)": -0.5, "ωB97M-V in C-PCM": -4.2}, "energy_without_thermal_terms_by_ωB97M-V_kJ_per_mol": -61.4, "centre": "Si2", "centre's_charge": 1.45, "centre's_neighbours": [{"atoms": "Si2–Cl5", "group": "Cl, which leaves", "length_ang": 5.595, "bond_order": 0, "charge": -0.8, "hydrogen_bonds_accepted": 2}, {"atoms": "Si2–Cl1", "group": "Cl", "length_ang": 2.026, "bond_order": 0.92, "charge": -0.3, "hydrogen_bonds_accepted": 0}, {"atoms": "Si2–Cl3", "group": "Cl", "length_ang": 2.026, "bond_order": 0.92, "charge": -0.3, "hydrogen_bonds_accepted": 0}, {"atoms": "Si2–Cl4", "group": "Cl", "length_ang": 2.03, "bond_order": 0.92, "charge": -0.3, "hydrogen_bonds_accepted": 0}, {"atoms": "Si2–F6", "group": "F", "length_ang": 1.591, "bond_order": 0.63, "charge": -0.56, "hydrogen_bonds_accepted": 0}]}], "barrier": {"at_25_C_kJ_per_mol": {"ωB97M-V": 58.1, "PBE0-D3(BJ)": 61.9, "r²SCAN-D4": 53.9, "LC-ωPBE-D3(BJ)": 61.8, "CCSD(T)": 68.9, "ωB97M-V in C-PCM": 67.2}, "range_over_the_methods_kJ_per_mol": 15.0, "that_range_as_percent_of_ωB97M-V's_barrier": 26, "by_ωB97M-V_it_runs": "from the separate reactants to saddle 1", "its_parts_by_ωB97M-V_kJ_per_mol": {"energy_in_a_vacuum": 30.7, "the_continuum": -25.5, "zero_point_energy": 2.9, "thermal_enthalpy": 0.7, "minus_T_times_entropy": 49.2}, "the_same_rise_by_the_structures'_B3LYP-D4_kJ_per_mol": 65.3}, "rates": [{"celsius": 25, "barrier_by_ωB97M-V_kJ_per_mol": 58.1, "log10_of_the_rate_per_second_with_1_mol_per_L_of_etchant": {"ωB97M-V": 2.6, "PBE0-D3(BJ)": 2.0, "r²SCAN-D4": 3.3, "LC-ωPBE-D3(BJ)": 2.0, "CCSD(T)": 0.7, "ωB97M-V in C-PCM": 1.0}, "log10_of_the_dilute_rate_constant_from_the_separate_reactants_by_ωB97M-V_L_per_mol_s": 2.6}, {"celsius": 80, "barrier_by_ωB97M-V_kJ_per_mol": 68.0, "log10_of_the_rate_per_second_with_1_mol_per_L_of_etchant": {"ωB97M-V": 2.8, "PBE0-D3(BJ)": 2.3, "r²SCAN-D4": 3.4, "LC-ωPBE-D3(BJ)": 2.3, "CCSD(T)": 1.2, "ωB97M-V in C-PCM": 1.5}}], "other_minima": [{"point": "intermediate 2", "what": "an adduct", "molecules": "SiHOCl₄⁻ + HF + H₃O⁺ + H₂O", "free_energy_at_25_C_kJ_per_mol": {"ωB97M-V": 33.4, "PBE0-D3(BJ)": 31.7, "r²SCAN-D4": 28.5, "LC-ωPBE-D3(BJ)": 35.0, "CCSD(T)": 43.3, "ωB97M-V in C-PCM": 43.8}, "energy_without_thermal_terms_by_ωB97M-V_kJ_per_mol": -24.3, "centre": "Si2", "centre's_charge": 1.3, "centre's_neighbours": [{"atoms": "Si2–Cl5", "group": "Cl, which leaves", "length_ang": 2.098, "bond_order": 0.82, "charge": -0.36, "hydrogen_bonds_accepted": 0}, {"atoms": "Si2–Cl1", "group": "Cl", "length_ang": 2.254, "bond_order": 0.62, "charge": -0.5, "hydrogen_bonds_accepted": 0, "angle_from_the_leaving_atom": 92}, {"atoms": "Si2–Cl3", "group": "Cl", "length_ang": 2.276, "bond_order": 0.58, "charge": -0.48, "hydrogen_bonds_accepted": 1, "angle_from_the_leaving_atom": 91}, {"atoms": "Si2–Cl4", "group": "Cl", "length_ang": 2.097, "bond_order": 0.82, "charge": -0.36, "hydrogen_bonds_accepted": 0, "angle_from_the_leaving_atom": 117}, {"atoms": "Si2–O9", "group": "OH", "length_ang": 1.673, "bond_order": 0.68, "charge": -0.83, "hydrogen_bonds_accepted": 1, "angle_from_the_leaving_atom": 122}]}], "net_reaction": {"about": "That bond's reaction with the neutral reagent, between separate molecules in the continuum with no explicit water, each at 1 mol/L but for water, which is pure. Against eight measured equilibria, ωB97M-V's net reactions are 28 kJ/mol (109%) too favourable for the four in which HF replaces a borate's OH, and 6 (47%) off on average for the rest. Against the NBS tables (Wagman et al., J. Phys. Chem. Ref. Data 11, Suppl. 2, 1982), ωB97M-V in SMD hydrates a lone HF 14 kJ/mol (43%) too weakly, and a water 4 kJ/mol (16%) too strongly, which by itself makes the side with HF too high.", "smiles": "Cl[Si](Cl)(Cl)Cl + F >> Cl + F[Si](Cl)(Cl)Cl", "free_energy_at_25_C_kJ_per_mol": {"ωB97M-V": -41.9, "PBE0-D3(BJ)": -33.9, "r²SCAN-D4": -44.8, "LC-ωPBE-D3(BJ)": -38.5, "CCSD(T)": -40.9, "ωB97M-V in C-PCM": -45.4}, "energy_without_thermal_terms_by_ωB97M-V_kJ_per_mol": -37.1}, "other_saddles_or_held_points": {"about": "These are the structures' own B3LYP-D4 energies, with no thermal terms, above the reactants' complex. None is on the paths above.", "list": [{"between": ["the products' complex", "an adduct"], "is_a_saddle": true, "energy_kJ_per_mol": -7.5, "changing_bonds_ang": ["Si–Cl 2.95"]}, {"between": ["intermediate 1", "an adduct"], "is_a_saddle": true, "energy_kJ_per_mol": 14.7, "changing_bonds_ang": ["Si–O 3.05"]}, {"between": ["intermediate 2", "an adduct"], "is_a_saddle": true, "energy_kJ_per_mol": 15.4, "changing_bonds_ang": ["O–H 1.25", "O–H 1.17"]}, {"between": ["the reactants' complex", "an adduct"], "is_a_saddle": true, "energy_kJ_per_mol": 21.3, "changing_bonds_ang": ["Si–O 2.43"]}, {"between": ["the reactants' complex", "intermediate 2"], "is_a_saddle": true, "energy_kJ_per_mol": 30.9, "changing_bonds_ang": ["Si–O 2.17", "O–H 1.49", "O–H 1.04"]}, {"between": ["an adduct", "an adduct"], "is_a_saddle": true, "energy_kJ_per_mol": 37.5, "changing_bonds_ang": ["Si–F 2.48", "F–H 1.03", "O–H 1.39"]}, {"between": ["intermediate 2", "an adduct"], "is_a_saddle": true, "energy_kJ_per_mol": 40.2, "changing_bonds_ang": ["Si–F 2.23", "F–H 1.04", "O–H 1.36", "O–H 1.08", "O–H 1.40"]}]}, "starts_in_the_search": 9815, "series": ["Si–Cl, with OH or Cl on the centre, in which what changes is the number of Cl groups on the centre", "SiCl₃–Cl with each etchant"], "structures_ang": {"the separate cluster": ["Cl 1.775 -0.997 0.089", "Si 0.000 0.000 0.000", "Cl -0.268 0.742 -1.878", "Cl 0.015 1.534 1.341", "Cl -1.522 -1.279 0.448"], "the reactants' complex": ["Cl 2.300 2.197 0.599", "Si 2.877 0.247 0.714", "Cl 4.874 0.117 0.319", "Cl 1.846 -0.858 -0.646", "Cl 2.520 -0.465 2.590", "F -1.438 -1.806 0.922", "O -1.147 1.346 -1.195", "O -1.499 -1.312 -1.835", "O -0.953 0.525 1.346", "H -0.327 1.671 -1.597", "H -0.998 0.945 0.440", "H -1.533 -1.632 -0.911", "H -1.646 0.952 1.874", "H -2.367 -1.529 -2.208", "H -1.243 -0.827 1.140", "H -1.267 0.430 -1.550"], "saddle 1": ["Cl -0.303 -2.274 -0.052", "Si -1.862 -1.555 -1.180", "Cl -2.789 -3.353 -1.751", "Cl -1.385 -0.774 -3.016", "Cl -3.392 -0.653 -0.149", "F -0.814 0.492 -0.553", "O 2.151 0.804 1.596", "O 1.834 0.545 -1.092", "O -0.391 0.867 1.750", "H -0.691 1.752 2.021", "H 2.539 -0.005 1.966", "H 2.188 0.693 0.608", "H 2.062 1.340 -1.596", "H 0.851 0.552 -1.028", "H 0.642 0.856 1.794", "H -0.640 0.712 0.682"], "intermediate 1": ["Cl 0.824 -0.195 -4.296", "Si 0.890 -0.872 -2.179", "Cl -1.119 -0.283 -1.882", "Cl 1.339 -2.847 -2.776", "Cl 2.447 0.487 -1.743", "F 0.941 -1.400 -0.551", "O 0.194 -0.066 1.600", "O 0.406 2.395 0.984", "O -2.278 -0.528 2.017", "H -2.762 -0.664 1.185", "H 0.290 0.933 1.347", "H 0.490 -0.598 0.818", "H 1.301 2.731 1.155", "H 0.269 2.519 0.030", "H -2.424 -1.341 2.529", "H -0.806 -0.270 1.761"], "saddle 2": ["Cl -1.896 -0.606 0.349", "Si -2.194 1.273 1.141", "Cl -1.960 2.906 -0.093", "Cl -2.012 1.527 3.177", "Cl 0.529 1.348 1.216", "F -3.829 1.238 1.100", "O 1.434 -1.662 -1.493", "O 1.407 -1.667 1.023", "O 0.911 0.769 -1.840", "H 0.722 -2.236 -1.829", "H 1.183 -0.663 -1.712", "H 1.135 -0.737 1.218", "H 0.077 0.934 -2.308", "H 2.295 -1.761 1.407", "H 0.756 1.069 -0.910", "H 1.442 -1.731 -0.445"], "the products' complex": ["Cl 0.240 -2.884 -1.403", "Si 0.687 -2.462 0.528", "Cl 2.591 -1.796 0.716", "Cl 0.384 -4.091 1.700", "Cl -2.178 2.298 1.198", "F -0.296 -1.317 1.034", "O 0.757 0.653 -1.169", "O -1.740 0.626 -1.351", "O 0.863 1.854 1.023", "H 1.147 1.268 1.743", "H -0.286 0.607 -1.318", "H 0.883 1.158 -0.250", "H -2.106 -0.265 -1.228", "H -1.988 1.132 -0.529", "H 1.148 1.195 -1.877", "H -0.106 2.023 1.183"], "intermediate 2": ["Cl -1.438 -2.856 -2.214", "Si -1.195 -1.777 -0.250", "Cl -0.938 -0.564 1.659", "Cl -3.100 -2.383 0.384", "Cl 0.416 -3.007 0.290", "F 1.917 2.228 0.135", "O 2.117 0.307 1.513", "O -0.461 2.111 -0.675", "O -0.963 -0.347 -1.088", "H -1.059 2.516 -0.020", "H 1.208 -0.067 1.586", "H 2.041 1.361 0.746", "H -0.691 1.109 -0.767", "H 0.498 2.198 -0.338", "H -1.009 -0.443 -2.055", "H 2.656 -0.385 1.093"]}, "run_times": ["search by a learned potential (OrbMol-v2) plus a model of solvation, 2 runs (11 to 16 atoms): 238 to 1,040 s each on 16 vCPUs (AMD EPYC).", "convergence of saddles, with the descents to their ends, by B3LYP-D4 in C-PCM water, in PySCF, 9 runs (16 atoms): 301 to 695 s each on 8 vCPUs (AMD EPYC, Intel Xeon).", "relaxation of the lowest candidates by B3LYP-D4 in C-PCM water, in PySCF, 4 runs (16 atoms): 303 to 412 s each on 8 vCPUs (AMD EPYC, Intel Xeon).", "vibrations by B3LYP-D4 in C-PCM water, in PySCF, 6 runs (16 atoms): 271 to 343 s each on 16 vCPUs (AMD EPYC, Intel Xeon).", "def2-TZVPD single points in PySCF, in four functionals in SMD water, and in ωB97M-V also in C-PCM and a vacuum, 17 runs (2 to 16 atoms): 9 to 680 s each on 4 vCPUs (AMD EPYC, Intel Xeon).", "search by a learned potential (OrbMol-v2) plus a model of solvation, 4 runs (2 to 5 atoms): 9 to 18 s each on 4 vCPUs (AMD EPYC, Intel Xeon).", "relaxation of the lowest candidates by B3LYP-D4 in C-PCM water, in PySCF, 5 runs (2 to 11 atoms): 12 to 117 s each on 4 vCPUs (AMD EPYC, Intel Xeon).", "vibrations by B3LYP-D4 in C-PCM water, in PySCF, 5 runs (2 to 11 atoms): 7 to 113 s each on 4 vCPUs (AMD EPYC)."]}